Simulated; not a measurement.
{"formula": "Sr2ZnSbO6", "space_group": "R-3", "property": "optical response and colour of a metal", "method": {"name": "r²SCAN", "program": "dft", "known_error": "In our tests on 21 metals, its reflectance near 633 nm missed the measured one by 4 percentage points in the median, but by 19 to 28 in copper, TiN and AuAl₂, and in an earlier test by 38 in VN."}, "notes": ["The spectrum is that of independent particles, without local fields or spin–orbit coupling. The free electrons' damping isn't calculated, but taken as 0.1 eV. The transitions between bands are smeared by 0.1 eV, and their lifetimes, which would smooth peaks and dips, are left out.", "A reflectance is a flat surface's at normal incidence, and the colour is that of its mirror reflection in daylight. They and ε are means over polarisations. The film is free-standing and has that mean ε, and the sunlight is AM1.5G. The sphere is far smaller than the wavelength, and a value for a range is a mean over photon energy. The dip is the lowest clear local minimum from 390 to 750 nm, and its place is only rough.", "These are the figures of the magnetic order that is given, and can change much with that order. The plasma energy and colour can be far off if the moments are false.", "The lowest plasmon is taken as the first energy at which ε₁ rises through zero with an ε₂ under 2, or under 5 if that zero is sharp. The strongest peak of energy loss can lie far higher.", "The remaining notes are on the crystal's structure and ground state.", "r²SCAN can give a metal moments that are too large, or that the real one lacks, and can choose the wrong order."], "caution": "The crystal's structure or ground state is in some doubt; see the notes after the results.", "structure": {"cell": {"a": 5.678, "c": 13.643}, "sites": [["Sr", "6c", 0, 0, 0.2491], ["Zn", "3a", 0, 0, 0], ["Sb", "3b", 0, 0, 0.5], ["O", "18f", 0.0068, 0.4557, 0.2485]], "relaxed_in": "r²SCAN", "starting_structure": "a calculated one from the Alexandria database"}, "values": {"unscreened_plasma_energy_of_free_electrons_eV": 1.99, "least_unscreened_plasma_energy_over_polarisations_eV": 1.92, "polarisation_of_plasmon_and_onset": "none, as they are those of the mean ε", "lowest_plasmon_eV": 1.57, "interband_onset_eV": null, "width_of_clear_window_above_plasmon_eV": 0.0, "reflectance_percent": {"450 nm": 5, "550 nm": 3, "633 nm": 10, "650 nm": 10}, "permittivity_at_633_nm": {"ε1": 0.86, "ε2": 0.87}, "dip_in_reflectance": {"wavelength_nm": 540, "reflectance_percent": 2}, "interband_ε2": {"0.5 eV": 8.8, "0.75 eV": 6.2, "1 eV": 4.0, "1.25 eV": 2.4, "1.5 eV": 1.5, "2 eV": 0.7, "3 eV": 0.05, "5 eV": 1.0}, "colour_CIELAB": {"L*": 23, "a*": 20, "b*": -4, "C*": 20}, "sunlight_absorbed_by_an_opaque_piece_percent": 76, "daylight_through_a_10_nm_film_percent": 95, "width_of_hyperbolic_range_eV": 0.0, "absorption_of_a_small_sphere_in_water_um2_per_um3": {"400 to 700 nm": 4.4, "700 to 1350 nm": 24}, "mean_interband_ε2_from_800_to_2500_nm": 4.1}, "ground_state": {"method": "r²SCAN", "program": "dft", "energy_above_hull_meV_per_atom": 66, "magnetic_order": "ferromagnetic"}, "notes_on_the_results": {"notes": ["The free electrons' plasma energy is 1.99 eV (1.9 across c and 2.1 along c). With the transitions between bands, the lowest plasmon lies at 1.57 eV, where the mean ε₁ rises through zero and ε₂, with the free electrons' part, is 1.5. By axis, the lowest plasmons are: 1.44 eV across c and 2.02 eV along c.", "Up to 8 eV, the mean ε₂ of the transitions between bands has a local peak of 1.7 at 6.2 eV. It is already over 1 at 0.3 eV, the lowest energy that is looked at, so no onset is given. But it falls under 1 higher up. Counting only energies below 5 eV, it stays there longest from 1.89 eV, and that stretch ends at 4.96 eV. It is over 1 at the plasmon, so no clear window, in which it would stay under 1, opens there.", "At 633 nm, by axis, ε is 1.4 + 0.75i across c and −0.25 + 1.1i along c. Depending on the polarisation, it reflects 3% across c and 23% along c, a contrast of 20 points.", "Between 0.5 and 5 eV, a small sphere of it in water absorbs with its most prominent peak at 1.32 eV, where its cross-section for each volume is 33 μm² per μm³ and ε is −3.3 + 2.6i for the polarisation that absorbs most. The sphere's plasmon needs ε₁ near −3.5 and a small ε₂.", "From 1.45 eV to 2.02 eV, ε₁ is negative for one polarisation and positive for another. But to count as hyperbolic it has to be larger in size than ε₂ in both, and no such range is 0.05 eV wide. Within that stretch it comes nearest at 1.59 eV, where ε is 0.58 + 1.2i across c and −0.90 + 2.0i along c.", "The remaining notes are on the crystal's structure and ground state.", "The crystal's relaxation began in space group P-1 with 10 atoms in the primitive cell, and ended within 0.03 Å of the higher symmetry of space group R-3.", "The crystal's carriers and moments are those of holes in its anions' p bands. A functional without exact exchange spreads such holes too far, and so can a hybrid on the same symmetric structure. A real crystal would probably trap them, on single anions or in bonds between two, and not be a magnetic metal."]}, "run_times": {"this_property": ["r²SCAN single point with independent-particle optics (10 atoms, 9×9×9 k-mesh, 93 bands, k·p interpolation between the k-points, spin-polarised): 1.8 min on 16 vCPUs (Intel Xeon)."]}}